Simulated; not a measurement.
{"formula": "PrBi2O4Br", "space_group": "P4/mmm", "property": "Seebeck coefficient against doping and temperature", "of": {"carriers": "electrons"}, "method": {"name": "Boltzmann equation at a constant relaxation time, on r²SCAN's bands with spin–orbit coupling", "program": "VASP 6.6.1 and BoltzTraP2 26.3.1", "known_error": "In our only tests with gaps over 1 eV in r²SCAN, on three oxides and TiCoSb, whose gaps reach 2.2 eV, it fell short of all 14 measured coefficients, typically by a third."}, "notes": ["The bands are VASP's, with its own PAW files, since our DFT code can't give spin–orbit coupling with the PAW files that we made to hold 4f in the core. So their gap without the coupling can differ from the ground state's.", "BoltzTraP2 interpolated the bands from 175 k-points that symmetry leaves distinct, and misses further points near the edges by about 1 meV.", "Each mass is that of one parabolic band with as many electrons and the same conductivity or Seebeck coefficient.", "The values without an axis are for grains of all orientations side by side.", "While one sign of carrier conducts, the coefficient depends on how the relaxation time changes with energy, and not on its length. The second set of values has scattering in proportion to the density of states, which in doped crystals missed measurements by more, nearly always falling short, and sometimes had the wrong sign.", "The highest power factor is sought among the dopings of 10¹⁷ to 10²¹ per cm³ that give the coefficient the carriers' own sign, and leave the Fermi level within 0.5 eV of the gap.", "Doping only moves the Fermi level in the static crystal's bands, which is crude at 10²¹ per cm³. Phonon drag and polarons are left out, and whether the crystal can be so doped or so heated isn't calculated.", "The remaining notes are on the crystal's structure and ground state.", "Pr is calculated as trivalent, with its 4f electrons held in the core, so their moment and levels are left out. Its PAW file is pslibrary's, regenerated with an added f projector that was set by agreement with VASP.", "Pr's filled 4f level can really lie above the anions' bands, and narrow the gap greatly.", "The gap in r²SCAN is typically 20 to 30% too narrow, by our tests.", "With spin–orbit coupling a gap in r²SCAN is usually too narrow, so it needn't be nearer the real one than the gap without.", "The ground state's values with spin–orbit coupling are our DFT code's without it, plus the changes that VASP finds in r²SCAN, since our DFT code can't add it with our PAW files that hold 4f electrons in the core."], "caution": "Some of these results are doubtful; see the notes after them.", "structure": {"cell": {"a": 3.96, "c": 9.371}, "sites": [["Pr", "1a", 0, 0, 0], ["Bi", "2h", 0.5, 0.5, 0.2731], ["O", "4i", 0, 0.5, 0.1592], ["Br", "1b", 0, 0, 0.5]], "relaxed_in": "r²SCAN", "starting_structure": "a measured one from the Crystallography Open Database"}, "values": {"net_doping_per_cm3": [1e+18, 1e+19, 1e+20, 1e+21], "seebeck_coefficient_microvolt_per_K": {"300 K": [-350, -166, -49, null], "600 K": [-442, -250, -93, null], "900 K": [-498, -302, -130, null]}, "seebeck_coefficient_with_scattering_by_density_of_states_microvolt_per_K": {"300 K": [-299, -124, -22, null], "600 K": [-388, -197, -50, null], "900 K": [-439, -245, -78, null]}, "seebeck_coefficient_by_axis_microvolt_per_K": {"a": {"300 K": [-351, -167, -50, null], "600 K": [-444, -251, -96, null], "900 K": [-501, -306, -134, null]}, "c": {"300 K": [-349, -164, -42, null], "600 K": [-436, -242, -77, null], "900 K": [-482, -286, -104, null]}}, "conductivity_over_relaxation_time_1e18_per_ohm_m_s": {"300 K": [0.09, 0.88, 7.7, null], "600 K": [0.085, 0.84, 7.5, null], "900 K": [0.079, 0.78, 7.1, null]}, "conductivity_over_relaxation_time_by_axis_1e18_per_ohm_m_s": {"a": {"300 K": [0.11, 1.1, 9.8, null], "600 K": [0.11, 1.1, 9.6, null], "900 K": [0.1, 1.0, 9.2, null]}, "c": {"300 K": [0.045, 0.44, 3.6, null], "600 K": [0.041, 0.4, 3.3, null], "900 K": [0.037, 0.36, 2.9, null]}}, "undoped_seebeck_coefficient_microvolt_per_K": {"900 K": -495}, "undoped_seebeck_coefficient_with_scattering_by_density_of_states_microvolt_per_K": {"900 K": -810}, "undoped_seebeck_coefficient_by_axis_microvolt_per_K": {"a": {"900 K": -549}, "c": {"900 K": -248}}, "undoped_conductivity_over_relaxation_time_1e18_per_ohm_m_s": {"900 K": 0.001}, "undoped_conductivity_over_relaxation_time_by_axis_1e18_per_ohm_m_s": {"a": {"900 K": 0.0012}, "c": {"900 K": 0.00054}}, "undoped_carriers_of_each_sign_per_cm3": {"900 K": 1e+16}, "fermi_level_above_the_conduction_band_bottom_eV": {"300 K": [-0.04, 0.04, 0.22, null], "600 K": [-0.14, -0.01, 0.2, null], "900 K": [-0.26, -0.07, 0.18, null]}, "conductivity_mass_in_electron_masses": {"300 K": [0.31, 0.32, 0.36, null], "600 K": [0.33, 0.34, 0.38, null], "900 K": [0.36, 0.36, 0.4, null]}, "seebeck_mass_in_electron_masses": {"300 K": [0.33, 0.33, 0.35, null], "600 K": [0.34, 0.34, 0.36, null], "900 K": [0.34, 0.35, 0.36, null]}, "highest_power_factor_over_relaxation_time_1e10_W_per_m_K2_s": {"300 K": 2.5, "600 K": 6.9, "900 K": 12}, "doping_at_that_power_factor_per_cm3": {"300 K": 2e+19, "600 K": 5e+19, "900 K": 8e+19}, "seebeck_coefficient_at_that_power_factor_microvolt_per_K": {"300 K": -132, "600 K": -132, "900 K": -142}, "gap_of_these_bands_eV": 1.45}, "ground_state": {"method": "r²SCAN", "program": "our DFT code", "energy_above_hull_meV_per_atom": 0, "magnetic_order_without_4f_moments": "none"}, "notes_on_the_results": {"notes": ["The bands have a gap of 1.45 eV, against a gap of 1.62 eV without spin–orbit coupling. The 4f electrons of Pr are held in the core. That leaves out their moments, which would scatter the carriers, and their levels, which may lie in the gap and trap them.", "Within 0.3 eV of their bottom, the conduction bands have minima at Γ (one valley).", "The undoped values hang on the gap, and the coefficient above all on the assumption that electrons and holes have the same relaxation time. At 900 K they hold only for a perfect crystal, since a real one's defects can outnumber so few carriers. At 900 K the coefficient can be tens of μV/K off, since the sums count no state over 18 kT from the Fermi level. At 300 and 600 K the gap is too wide for the sums to give them.", "A null Seebeck coefficient at one doping is where the Fermi level would lie over 0.5 eV beyond the gap, which wasn't calculated.", "The remaining notes are on the crystal's structure and ground state.", "The ground state's band edges weren't searched for again with spin–orbit coupling, so its gap with that may be too wide."]}, "run_times": {"this_property": ["VASP, r²SCAN single point, 2 runs (8 atoms): 48 s (32 k-points, light settings) and 2.4 min (128 k-points) on 4 vCPUs (AMD EPYC).", "VASP, r²SCAN single point with band energies (8 atoms, 64 k-points, bands at 77 k-points): 4.8 min on 4 vCPUs (AMD EPYC).", "VASP, r²SCAN+SOC single point with band energies, 3 runs (8 atoms, 64 k-points): from 6.6 min (bands at 40 k-points) to 15 min (bands at 124 k-points) on 16 vCPUs (AMD EPYC), summing to 30 min.", "BoltzTraP2, band interpolation and Boltzmann transport (8 atoms, 7 bands, 175 irreducible k-points): 4 s on 4 vCPUs (Intel Xeon).", "BoltzTraP2, band interpolation and search for valleys (8 atoms, 7 bands, 175 irreducible k-points): 2 s on 4 vCPUs (Intel Xeon).", "Together these used 8.5 vCPU-hours."]}}